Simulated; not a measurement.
{"formula": "(NH4)2Zn(H2P2O7)2·2H2O", "space_group": "P-1", "property": "refractive index and optical absorption", "method": {"name": "r²SCAN+rVV10 by independent particles, moved to HSE06's gap, without excitons, local fields, phonons or spin–orbit coupling", "program": "dft", "known_error": "In our tests on three crystals of molecules or rare-gas atoms the refractive index was 6 to 9% too high, partly because their relaxed cells are denser than the measured ones."}, "notes": ["The onsets rest on HSE06's gap, which is too narrow in such crystals, and leave out excitons, which lower a real edge and so take back much of that error, or reverse it. In our two tests, that gap lay 0.3 and 0.4 eV above the measured edge of absorption.", "The remaining notes are on the crystal's structure and ground state.", "In a crystal of molecules, the gap in r²SCAN+rVV10 was typically 35 to 45% narrower than by G₀W₀ in our tests."], "values": {"refractive_index_at_long_wavelengths": 1.54, "electronic_permittivity": 2.36, "refractive_index_at_589_nm": 1.54, "refractive_index_at_589_nm_by_polarisation": {"at 42° from a": 1.53, "at 46° from b": 1.54, "at 19° from c": 1.57}, "birefringence_at_long_wavelengths": 0.044, "birefringence_at_589_nm": 0.044, "abbe_number": 88, "onset_of_direct_absorption_at_1_per_μm_eV": 8.04, "onset_above_band_gap_eV": 0.86, "onset_of_direct_absorption_at_10_per_μm_eV": 9.17, "direct_absorption_at_589_nm_per_μm": 0, "efficiency_of_an_ideal_solar_cell_0.5_μm_thick_by_direct_absorption_percent": 0.0}, "structure": {"cell": {"a": 6.951, "b": 7.183, "c": 7.731, "alpha": 79.64, "beta": 68.9, "gamma": 87.53}, "sites": [["N", "2i", 0.4219, 0.7882, 0.1952], ["H", "2i", 0.1051, 0.2084, 0.6621], ["H", "2i", 0.1236, 0.3417, 0.7996], ["H", "2i", 0.2491, 0.4753, 0.0408], ["H", "2i", 0.322, 0.8929, 0.1751], ["H", "2i", 0.3633, 0.6592, 0.1959], ["H", "2i", 0.4392, 0.7857, 0.3225], ["H", "2i", 0.4048, 0.2172, 0.4385], ["H", "2i", 0.4367, 0.1852, 0.9112], ["Zn", "1a", 0, 0, 0], ["P", "2i", 0.1463, 0.2333, 0.2713], ["P", "2i", 0.27, 0.7148, 0.7355], ["O", "2i", 0.046, 0.2348, 0.7907], ["O", "2i", 0.0955, 0.7316, 0.6413], ["O", "2i", 0.1861, 0.1104, 0.1227], ["O", "2i", 0.2092, 0.1554, 0.4358], ["O", "2i", 0.2466, 0.5177, 0.8501], ["O", "2i", 0.255, 0.4309, 0.1744], ["O", "2i", 0.2615, 0.8748, 0.8382], ["O", "2i", 0.4641, 0.7327, 0.5505]], "relaxed_in": "r²SCAN+rVV10", "starting_structure": "a measured one from the Crystallography Open Database"}, "ground_state": {"method": "r²SCAN+rVV10", "program": "dft", "energy_above_hull_meV_per_atom": 1, "magnetic_order": "none"}, "notes_on_the_results": {"notes": ["Every transition is moved up by 1.47 eV, which makes the least direct gap 7.21 eV, as in HSE06. The band gap in HSE06 is 7.18 eV, and without phonons nothing is absorbed between the two.", "The transition across r²SCAN+rVV10's least direct gap, at Γ, is forbidden or nearly so: its Kane energy 2|p|²/m is under 0.01 eV. The first transition at that point whose mean Kane energy is 1 eV or more lies 1.17 eV higher.", "Direct absorption that is under 1 per μm, but can still matter in a thick piece, begins at the least direct gap of 7.21 eV.", "Some polarisation reaches 1 per μm at 7.68 eV, and at 8.37 eV all of them do, a spread of 0.69 eV. The first polarisation lies at 27° from b and the last at 5° from a, 84° apart.", "Up to 14 eV, the mean ε₂, smoothed by 0.1 eV, has a peak of 2.6 at 11.7 eV.", "The remaining notes are on the crystal's structure and ground state.", "Its volume ends 5% smaller than in the measured structure from which it began. The calculation leaves out thermal and zero-point expansion."]}, "run_times": {"this_property": ["HSE06 single point with band energies (39 atoms, 18 k-points, bands at 7 k-points): 24 s on 16 vCPUs (AMD EPYC).", "r²SCAN+rVV10 single point with independent-particle optics (39 atoms, 48 k-points, 172 bands, k·p interpolation between the k-points): 39 s on 16 vCPUs (AMD EPYC).", "r²SCAN+rVV10 single point with independent-particle optics (39 atoms, 48 k-points, 1 k-point for the optics, 66 empty bands): 27 s on 16 vCPUs (AMD EPYC).", "Together these used 24 vCPU-minutes."]}}